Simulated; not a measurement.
{"formula": "VMnRu4Si2", "space_group": "R-3m", "property": "relaxed structure and formation energy", "method": {"name": "r²SCAN", "program": "dft", "known_error": "On magnetic metals in our tests, it missed measured formation enthalpies by 0.08 eV per atom and volumes by 2% on average. Its competing phases and elements may have used one too. Put on one zero, their energies agreed within 0.13 meV per atom in nine of ten, but about one magnetic run in fifty ended in another state."}, "notes": ["A learned potential took the relaxation's first steps, and DFT finished it. No distortion of lower symmetry was looked for, except any that an order of spins or orbitals brings, so the crystal may be unstable against one.", "The hull is built from a list of measured and predicted phases of these elements, in the same method. Most of those were relaxed by a learned potential and then loosely by DFT, which in a few left the potential's cell as it was.", "In our tests the cohesive energies of 22 transition metals missed by 0.4 eV per atom on average, and a compound carries its elements' errors in proportion.", "The states at the Fermi level are averaged over about 0.1 eV.", "A label such as Ru1 counts that element's sites, in the structure's order.", "Our list of phases has no other structure of this formula, so none was compared.", "r²SCAN can give a metal moments that are too large, or that the real one lacks, and can choose the wrong order."], "values": {"formation_energy_eV_per_atom": -0.63, "energy_above_hull_meV_per_atom": 0, "cohesive_energy_eV_per_atom": 5.93, "band_gap_eV": 0.0, "states_at_fermi_level_per_eV_per_atom": 0.34, "unenhanced_sommerfeld_coefficient_mJ_per_K2_per_mol_of_atoms": 0.8, "density_g_per_cm3": 9.17, "volume_Å3_per_atom": 12.83, "magnetic_order": "ferromagnetic", "kind_of_order_is_decided_in_this_method": true, "net_moment_μB_per_formula_unit": 3.88, "dimensions_of_bonding": 3, "is_polar": false, "nearest_neighbours_Å": {"V–Ru": 2.5, "Ru–Si": 2.52, "Mn–Ru": 2.57}, "neighbours": {"V": "8 Ru (2 at 2.50 and 6 at 2.54 Å) and 6 Si at 2.97 Å", "Mn": "8 Ru (6 at 2.57 and 2 at 2.60 Å) and 6 Si at 2.93 Å", "Ru1": "1 V at 2.50 Å, 4 Si (3 at 2.52 and 1 at 2.58 Å), 3 Mn at 2.57 Å and 6 Ru (3 at 2.94 and 3 at 3.02 Å)", "Ru2": "3 V at 2.54 Å, 4 Si (1 at 2.55 and 3 at 2.58 Å), 1 Mn at 2.60 Å and 6 Ru (3 at 2.90 and 3 at 2.94 Å)", "Si": "8 Ru (3 at 2.52, 1 at 2.55 and 4 at 2.58 Å), 3 Mn at 2.93 Å and 3 V at 2.97 Å"}, "lowest_mixture_of_other_formulas": [{"formula": "Ru2MnSi", "space_group": "Fm-3m", "share_of_atoms": 0.5, "formation_energy_eV_per_atom": -0.57, "structure_is_from": "the Materials Project"}, {"formula": "Ru2VSi", "space_group": "Fm-3m", "share_of_atoms": 0.5, "formation_energy_eV_per_atom": -0.643, "structure_is_from": "the Materials Project"}], "energy_above_that_mixture_meV_per_atom": -24}, "structure": {"cell": {"a": 4.169, "c": 20.447}, "sites": [["V", "3a", 0, 0, 0], ["Mn", "3b", 0, 0, 0.5], ["Ru", "6c", 0, 0, 0.1222], ["Ru", "6c", 0, 0, 0.3729], ["Si", "6c", 0, 0, 0.2483]], "relaxed_in": "r²SCAN", "before_relaxation": {"source": "a guess, made by putting other elements into another crystal's structure, and relaxing or resizing it with learned potentials", "space_group": "R-3m", "cell": {"a": 4.175, "c": 20.458}, "sites": [["V", "3a", 0, 0, 0], ["Mn", "3b", 0, 0, 0.5], ["Ru", "6c", 0, 0, 0.1227], ["Ru", "6c", 0, 0, 0.3729], ["Si", "6c", 0, 0, 0.2484]]}}, "notes_on_the_results": {"notes": ["The formation energy is relative to bcc V, antiferromagnetic δ-Mn (lower in r²SCAN than its usual form), hcp Ru and diamond Si.", "The relaxed crystal is itself among the listed phases, one built by analogy with a form of VMnFe₄Si₂."]}, "run_times": {"relaxation_and_ground_state": ["The learned potential PET-OMat, first guess at the structure, which DFT may not use (8 atoms): 11 s on 4 vCPUs (AMD EPYC).", "r²SCAN single point (8 atoms, 108 k-points, spin-polarised): 18 s on 4 vCPUs (AMD EPYC).", "r²SCAN relaxation, 3 runs (spin-polarised): from 8 s (8 atoms, 392 k-points, 5 steps) to 30 s (32 atoms, 100 k-points, 4 steps) on 16 vCPUs (AMD EPYC), summing to 52 s.", "r²SCAN single point, 8 runs (spin-polarised): from 11 s (16 atoms, 256 k-points, light settings) to 53 s (32 atoms, 400 k-points) on 16 vCPUs, summing to 3.2 min.", "r²SCAN single point, 4 runs (8 atoms, spin-polarised): from 13 s (500 k-points, light settings) to 25 s (864 k-points) on 4 vCPUs (AMD EPYC), summing to 66 s.", "r²SCAN single point with band energies (8 atoms, 1,600 k-points, bands at 213 k-points, spin-polarised): 16 s on 16 vCPUs (AMD EPYC).", "Together these used 76 vCPU-minutes."]}}